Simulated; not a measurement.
{"material": "amorphous C₅₄Si₂₈N₁₈ at 2.683 g/cm³", "nominal_atomic_percent": {"C": 54.0, "N": 18.0, "Si": 28.0}, "how_its_cells_were_made": "Learned potentials (NEPs) cooled 6 melts of about 100 atoms (starting temperature 3900 to 4400 K) at 8.6 to 38 K/ps, at the stated density. Of several coolings of each, the amorphous one of lowest energy was annealed by the learned potential PET-MAD. The amorphous ones were 4 from NEP89. VASP, in r²SCAN+rVV10 without spin, then relaxed each glass's atoms at 0 K. Springs hindered gas molecules from forming while it was hot. The density is an input. So fast a quench leaves far more dangling bonds than a real film has, and the composition may really crystallise or unmix.", "caution": "Some of these results are doubtful; see the notes after them.", "cell": "Number 2 of 4. One cell's values scatter about the glass's.", "atoms_in_the_cell": {"C": 54, "N": 18, "Si": 28}, "structure": {"method": "A learned potential's quench, last relaxed in r²SCAN+rVV10 by our DFT code.", "cubic_cell_side_angstrom": 10.145, "positions_angstrom": {"C": [[7.39, 3.09, 2.62], [1.06, 8.32, 7.06], [6.59, 6.42, 1.93], [9.62, 6.7, 8.29], [1.85, 6.39, 8.47], [5.77, 4.31, 5.7], [5.0, 5.59, 5.88], [8.2, 3.06, 8.09], [6.33, 3.35, 6.67], [3.17, 3.8, 2.1], [1.16, 5.21, 0.81], [1.08, 4.02, 0.15], [1.72, 3.12, 5.65], [8.26, 7.35, 0.11], [4.98, 2.25, 9.95], [2.82, 3.36, 3.46], [3.16, 7.08, 6.56], [4.39, 5.88, 9.95], [7.73, 3.11, 6.73], [7.71, 3.06, 0.27], [6.98, 6.82, 0.67], [3.48, 2.04, 9.58], [3.92, 2.77, 4.03], [3.86, 1.98, 5.15], [4.86, 0.79, 5.14], [4.57, 7.73, 4.75], [9.93, 3.69, 9.67], [5.45, 2.36, 1.21], [8.98, 3.58, 0.55], [2.85, 2.51, 6.14], [5.39, 6.62, 4.94], [4.73, 3.59, 2.01], [1.57, 3.42, 4.18], [5.13, 3.26, 3.41], [7.2, 6.66, 8.0], [9.36, 6.82, 0.96], [7.27, 2.82, 9.14], [6.87, 2.81, 1.39], [2.05, 7.3, 7.48], [8.84, 3.06, 5.73], [6.8, 6.76, 4.5], [5.88, 2.49, 8.94], [4.01, 5.97, 6.83], [9.56, 3.47, 8.32], [0.28, 6.26, 0.35], [5.99, 3.93, 4.43], [8.33, 6.85, 8.8], [3.34, 7.83, 5.4], [2.52, 8.95, 4.68], [3.76, 6.68, 1.09], [5.35, 2.59, 7.56], [7.26, 6.76, 3.2], [6.54, 2.76, 3.79], [0.55, 6.48, 9.1]], "N": [[9.85, 0.87, 3.88], [6.61, 9.81, 0.36], [1.2, 0.03, 9.4], [1.87, 8.86, 1.77], [9.33, 9.92, 1.25], [5.91, 9.76, 7.77], [8.64, 9.68, 8.47], [7.78, 0.47, 5.78], [7.18, 0.09, 3.11], [9.78, 8.26, 3.46], [1.38, 1.52, 1.67], [1.83, 6.42, 3.36], [4.54, 9.57, 2.35], [9.58, 5.21, 3.21], [0.38, 0.55, 6.58], [3.17, 0.14, 7.33], [3.87, 9.31, 9.86], [0.46, 5.5, 5.86]], "Si": [[4.25, 9.42, 4.05], [2.88, 0.31, 9.03], [9.94, 6.97, 6.51], [5.87, 6.83, 9.3], [2.5, 5.65, 1.92], [7.49, 9.5, 7.08], [8.93, 9.82, 2.98], [0.9, 10.12, 0.98], [5.96, 0.31, 1.82], [0.14, 3.84, 6.54], [5.13, 5.39, 1.45], [5.51, 9.09, 9.33], [1.84, 9.77, 6.21], [7.65, 7.29, 6.2], [9.31, 1.3, 5.55], [9.08, 3.76, 2.41], [9.05, 6.8, 2.77], [2.28, 2.73, 0.76], [8.24, 9.32, 0.02], [6.68, 1.03, 4.54], [3.34, 5.28, 8.48], [4.83, 0.66, 6.96], [0.82, 5.22, 4.2], [3.52, 3.02, 7.89], [0.45, 2.18, 3.02], [0.17, 9.71, 8.03], [3.53, 8.58, 1.25], [1.41, 8.16, 3.32]]}}, "density": {"method": "It's an input.", "g_per_cm3": 2.68}, "pressure": {"method": "The static pressure at that density, in r²SCAN+rVV10 by our DFT code.", "known_error": "It was within 1.5 GPa of VASP's in 19 films. It depends on the quench, and isn't a prediction of a deposited film's stress.", "gpa": -2.5}, "thermal_conductivity": {"method": "Calculated by the harmonic theory of Allen and Feldman, in r²SCAN+rVV10 without spin, by our plane-wave PAW DFT code. That relaxed the cell's atoms again at its volume, to 0.003 eV/Å, and found its force constants by perturbation theory, at 500 eV and the k-point (¼, ¼, ¼). They were interpolated to 4×4×4 wavevectors. The long-ranged forces of the Born charges are left out in this cell, where the filled and empty levels at that k-point, which may be a defect's, lie within 0.5 eV, and the levels there are smeared by 0.05 eV. A mode's diffusivity sums its couplings to the others by the heat flux, and we gave that sum's delta function a Gaussian's standard deviation of 2.1 meV, which is four spacings of the lower half of the modes. The modes have Bose–Einstein statistics, and the structure is frozen at every temperature. Anharmonicity, the long free paths of sound waves, any electrons' heat and a film's interfaces are left out.", "known_error": "It failed its check, and can read far too low. For 17 films of silicon nitride, silicon and carbon at room temperature, it gave a median 0.7 of the measured value, and 0.4 to 1.0 for eight in ten. It told them apart no better than one constant does. Hydrogenated silicon came out at a third of the measured value, and a bulk diamond-like carbon at under a tenth. Three carbon films read 0.8 to 1.5 at room temperature, and 0.4 to 0.9 at 100 K.", "cautions": ["Some of these results are doubtful; see the notes after them."], "at_300_k_w_per_m_k": 1.45, "along_x_y_and_z_at_300_k_w_per_m_k": [1.68, 0.936, 1.74], "by_temperature_w_per_m_k": {"100 K": 0.52, "150 K": 0.856, "200 K": 1.12, "250 K": 1.31, "300 K": 1.45, "400 K": 1.63, "500 K": 1.74, "600 K": 1.81}, "notes_on_the_results": {"cautions": ["In this cell, halving or doubling the Gaussian changes the value at 300 K by 10%.", "In this cell, halving or doubling the Gaussian changes the value at 100 K by 25%."]}}, "notes_on_the_results": {"caution": ["Some or all of this glass's cells have partly unmixed, into domains about as wide as a cell. So the values can depend on the cell's size, and needn't be a uniform glass's."], "remarks": ["2 of the 6 melts ended with crystallites or stacked layers, and are left out."]}, "run_times": ["r²SCAN+rVV10 relaxation, perturbation theory and Allen–Feldman sums in our DFT code (100 atoms): 518 s on 16 vCPUs (AMD EPYC)."]}